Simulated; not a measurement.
{"formula": "Y3VO6", "space_group": "R-3", "property": "surface energy and band edges", "of": {"face": "(1 1 -2 0)", "terminations": ["O, with 2 Y at 0.56 Å beneath it as cut", "O, with Y at 0.14 Å and O at 0.51 Å beneath it as cut"]}, "method": {"name": "r²SCAN+U (U = 1 eV on V) on a slab", "program": "dft", "known_error": "Magnets with a gap are untested, and on ten faces of other crystals ionisation energies were on average 0.8 eV too low in r²SCAN and 0.4 eV off in HSE06, and up to 1.7 and 1.1 too low. No slab in those tests had a U."}, "notes": ["The slab was started in the crystal's magnetic order, and no other was tried at the face.", "The band edges are the crystal's own, and leave out the face's states in the gap, which either side may hold.", "The moments are sizes, for each element's outermost atoms, however deep those lie. Each is within a sphere whose radius is about 0.4 of its atom's shortest bond, so a change in that bond at the face changes the value by that alone.", "The cut parts a slightly buckled plane of atoms, and a face that ends in the whole plane can have very different values.", "The cut breaks 15.5 Y–O (2.26 to 2.31 Å) and 1.7 V–O (2.08 Å) bonds per nm², for the two new faces together.", "The slab's two sides differ, so its energy and stress are their means, and any pair of numbers is in the order of the terminations.", "The slab is bare and stoichiometric. A learned potential (PET-OMat) chose its cut and starting positions, from which r²SCAN+U relaxed it, with its middle held. A reconstruction may have been missed.", "The remaining notes are on the crystal's structure and ground state.", "In our tests on oxides, the gap in r²SCAN with a U missed measured ones by 0.5 eV on average, and was about as often too wide as too narrow.", "r²SCAN+U can choose the wrong magnetic order, or give one to a crystal that really has none."], "caution": "Some of these results are doubtful; see the notes after them.", "values": {"mean_surface_energy_J_per_m2": 1.44, "ionisation_energy_eV": [4.25, 3.47], "electron_affinity_eV": [2.71, 1.92], "filled_surface_states_above_valence_top_eV": 0.97, "mean_tensile_surface_stress_averaged_over_directions_N_per_m": 1.0, "outer_atoms_move_out_from_slab_middle_A": [{"O": -0.17}, {"O": -0.07}], "moment_within_spheres_of_topmost_atoms_μB": [{"V": 1.52}, {"V": {"least": 0.72, "greatest": 1.48}}], "their_moment_within_spheres_in_the_crystal_μB": [{"V": 1.56}, {"V": 1.56}]}, "structure": {"cell": {"a": 9.382, "c": 10.703}, "sites": [["Y", "18f", 0.0426, 0.2679, 0.2019], ["V", "3a", 0, 0, 0], ["V", "3b", 0, 0, 0.5], ["O", "18f", 0.0278, 0.1847, 0.8849], ["O", "18f", 0.028, 0.2038, 0.4027]], "relaxed_in": "r²SCAN+U (U = 1 eV on V)", "starting_structure": "a calculated one from the Alexandria database", "slab": {"atoms": 100, "thickness_A": 23.5, "surface_cell": {"a": 6.49, "b": 8.96, "gamma": 93.8}}}, "ground_state": {"method": "r²SCAN+U", "program": "dft", "energy_above_hull_meV_per_atom": 22, "magnetic_order": "ferromagnetic", "kind_of_order_is_decided_in_this_method": false}, "notes_on_the_results": {"notes": ["A calculation of the band edges in HSE06 failed.", "In the slab's middle, the orbitals that have a U started from the crystal's own filling. Near its faces they went on from a thinner slab's, which had started from that too. The free atoms were slightly shaken. Some or all of the outer V ions ended in another filling than the crystal's. The outer ions' other fillings weren't searched, and one may lie lower.", "The remaining notes are on the crystal's structure and ground state.", "The magnetic order is undecided, since the lowest states are too close to rank with confidence."]}, "run_times": {"this_property": ["The learned potential PET-OMat, first guess at the structure, which DFT may not use (20 atoms): 12 s on 4 vCPUs (AMD EPYC).", "The learned potential PET-OMat, screening and relaxations of candidate slabs, 6 runs: from 9 s (at most 96 atoms) to 7.4 min (at most 200 atoms, 3 faces) on 16 vCPUs, summing to 20 min.", "r²SCAN+U relaxation in a fixed cell, 8 runs (spin-polarised): from 40 s (20 atoms, 48 k-points, 5 steps) to 9.0 min (100 atoms, 12 k-points, cell with vacuum, 7 steps) on 16 vCPUs (AMD EPYC), summing to 31 min.", "r²SCAN+U single point, 2 runs (20 atoms, spin-polarised): 17 s (4×4×4 k-mesh) and 31 s (48 k-points) on 4 vCPUs (AMD EPYC).", "r²SCAN+U single point, 16 runs (spin-polarised): from 21 s (20 atoms, 72 k-points) to 18 min (60 atoms, 81 k-points, cell with vacuum) on 16 vCPUs (AMD EPYC), summing to 75 min.", "r²SCAN+U single point with band energies (100 atoms, 20 k-points, bands at 20 k-points, spin-polarised, cell with vacuum): 10 min on 16 vCPUs (AMD EPYC).", "r²SCAN+U single point with band energies (20 atoms, 32 k-points, bands at 1 k-point, spin-polarised): 11 s on 4 vCPUs (AMD EPYC).", "HSE06 single point with band energies, 2 runs (20 atoms, 32 k-points, bands at 1 k-point, spin-polarised): 74 to 84 s each on 16 vCPUs (AMD EPYC).", "PBEsol+U single point, 2 runs (20 atoms, 3×3×3 k-mesh, spin-polarised): 10 s each on 4 vCPUs (Intel Xeon).", "PBEsol+U search for the lowest filling of the orbitals (20 atoms, 3×3×3 k-mesh, spin-polarised, light settings): 4.1 min on 4 vCPUs (AMD EPYC 7R43).", "HSE06 single point, unfinished (60 atoms, 6 k-points, spin-polarised, cell with vacuum): 20 h on 16 vCPUs (AMD EPYC).", "Together these used 357 vCPU-hours.", "These runs were for 5 cuts of its faces together."]}}